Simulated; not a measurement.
{"material": "amorphous Ti₀.₉Sc₀.₁O₁.₉₅ on monolayer WSe₂", "family": "amorphous insulators on monolayer channels", "design": {"channel": "WSe2", "host": "Ti", "guest": "Sc", "share": 0.1, "nitrogen": 0}, "what": "one periodic stack of amorphous Ti₀.₉Sc₀.₁O₁.₉₅ and monolayer WSe₂, with two interfaces", "formula": "Sc4Ti38W12H8O86Se24", "method": "A stack is periodic, with one perfect trigonal prismatic sheet of 12 formula units between the two faces of a film of the insulator. The film was melted and quenched alone by the learned potential PET-MAD, with every mass set to 25 u, and four hydrogens on each face, which extra anions balance (two H₂O in an oxide). Restraints kept it within 21 Å, the anions apart, and each hydrogen on an anion near its face. That potential, with D3's dispersion, laid the sheet on the film and set the stack's height. Then r²SCAN+rVV10 relaxed its atoms for up to about eight steps at Γ, and r²SCAN at one other k-point lined up the sheet and the film's middle by the potentials at their atoms. The insulator's edges are medians over 6 cells of the glass alone, which PET-MAD quenched and r²SCAN relaxed. They are from PBE0 with 1/ε∞ of exact exchange, in one snapshot of PET-MAD's zero-point and 300 K vibrations. The sheet is cut from the 2H crystal, as r²SCAN+rVV10 relaxes that. Its edges are the free sheet's in HSE06, each moved as spin–orbit coupling moves r²SCAN's. The code is our DFT code, but for the crystal, the spin–orbit shifts and the glass's ε∞, which are VASP's.", "check_against_measurements": {"summary": "This method failed its check, against 20 barriers for holes by photoemission on MoS₂ and WS₂ of one or more layers. A change of insulator was 1.31 eV off (root mean square), where 0.5 was allowed and predicting no change gives 1.28. The values were 1.0 eV off, and the worst, one each of TiO₂ and ZnO, 2.5 eV. Three changes of channel on silica were 0.95 eV off, against 0.57. Six conduction edges by internal photoemission were from 0.4 eV too low to 1.4 eV too high. These figures are from before hydrogen was tethered to the anions in the melt. The channel's gap, which the barrier for electrons subtracts, is unchecked, as are the density, the permittivity and the bonds.", "properties": {}}, "caveats": ["The barriers rest on the dipoles of the film's faces, which the potential and the assumed amount of hydrogen set, and the standard errors leave that out. The potential feels no long-range field, and nothing keeps a film unpolarised. So a stack's barriers are for the film's middle, between faces whose own can differ by 2 eV. An insulator that is grown on a sheet may meet it quite differently, and its screening of the sheet's gap isn't included.", "A stack has a gap if r²SCAN gives it over 0.3 eV at its one k-point. The others are averaged in, and the mean is unsound if they are the majority.", "By our own rule, a cell is partly crystallised if its cations' strongest Bragg peak is over half a perfect crystal's. Glassy ones have 0.15 to 0.4 of it, and some lie between.", "The hybrid's gaps of these glasses can miss those of real films by about 2 eV either way. Silica's is 9.9 eV against a measured 8.9 (Afanas'ev and Stesmans, 2000).", "The quick quench leaves defects in some films, such as molecules of water, or silicon with under four anions."], "this_stack": {"electron_barrier_ev": -0.056, "hole_barrier_ev": 3.067, "r2scan_gap_at_one_k_point_ev": 1.363}, "mean_of_all_stacks": {"electron_barrier_ev": -0.298, "hole_barrier_ev": 3.301, "percent_with_a_gap": 100.0}, "partly_crystallised": false, "strongest_bragg_peak_of_the_cations": 0.268, "closest_pair_across_without_hydrogen": {"atoms": "Se–O", "angstrom": 3.15}, "hydrogens_on_no_anion": 0, "quench_ps": 15.0, "structure_from_learned_potential": {"lattice_angstrom": [[11.424, 0.0, 0.0], [-5.712, 9.894, 0.0], [0.0, 0.0, 24.238]], "sites_fractional": [["W", 0.1767, 0.6785, 0.0725], ["Se", 0.8433, 0.3436, 0.0036], ["Se", 0.8433, 0.3453, 0.1407], ["W", 0.3426, 0.0112, 0.0725], ["Se", 0.0114, 0.679, 0.0032], ["Se", 0.0098, 0.6785, 0.1409], ["W", 0.178, 0.1788, 0.0724], ["Se", 0.8442, 0.8459, 0.0031], ["Se", 0.8435, 0.8447, 0.1404], ["W", 0.3436, 0.5125, 0.0722], ["Se", 0.0111, 0.1789, 0.0048], ["Se", 0.0088, 0.1775, 0.14], ["W", 0.5098, 0.845, 0.0727], ["Se", 0.1767, 0.5119, 0.0037], ["Se", 0.177, 0.512, 0.1413], ["W", 0.5085, 0.3441, 0.0718], ["Se", 0.1772, 0.012, 0.0035], ["Se", 0.1762, 0.0118, 0.141], ["W", 0.6768, 0.6797, 0.0716], ["Se", 0.3431, 0.3454, 0.0033], ["Se", 0.3433, 0.3461, 0.1406], ["W", 0.8421, 0.0106, 0.0722], ["Se", 0.51, 0.6794, 0.0034], ["Se", 0.5105, 0.6785, 0.1411], ["W", 0.6763, 0.178, 0.0725], ["Se", 0.3435, 0.8451, 0.0039], ["Se", 0.3429, 0.8449, 0.1413], ["W", 0.8453, 0.5119, 0.0716], ["Se", 0.5095, 0.1774, 0.0038], ["Se", 0.509, 0.1784, 0.1409], ["W", 0.0104, 0.845, 0.072], ["Se", 0.6769, 0.5116, 0.0034], ["Se", 0.6776, 0.512, 0.1385], ["W", 0.0103, 0.3462, 0.0725], ["Se", 0.6762, 0.0113, 0.0039], ["Se", 0.677, 0.0119, 0.1414], ["O", 0.0796, 0.853, 0.3856], ["O", 0.0852, 0.0651, 0.8275], ["Ti", 0.8559, 0.4506, 0.4123], ["Ti", 0.8311, 0.2198, 0.5638], ["Ti", 0.7988, 0.9203, 0.6199], ["Ti", 0.2291, 0.2973, 0.683], ["O", 0.9194, 0.1893, 0.5091], ["O", 0.5932, 0.7628, 0.7386], ["O", 0.3431, 0.806, 0.4742], ["Ti", 0.5218, 0.2268, 0.4186], ["Ti", 0.0135, 0.5521, 0.5299], ["Ti", 0.0003, 0.0209, 0.2914], ["O", 0.1139, 0.6388, 0.5928], ["Ti", 0.8798, 0.1899, 0.7036], ["O", 0.6333, 0.0321, 0.5443], ["O", 0.4988, 0.0996, 0.4747], ["Ti", 0.4127, 0.5976, 0.3423], ["O", 0.1941, 0.8378, 0.782], ["Ti", 0.704, 0.7567, 0.4894], ["Ti", 0.362, 0.1117, 0.5201], ["O", 0.9216, 0.9985, 0.3596], ["O", 0.7375, 0.7572, 0.5668], ["O", 0.3337, 0.3921, 0.3689], ["Ti", 0.4326, 0.6637, 0.6092], ["O", 0.9669, 0.833, 0.7482], ["O", 0.37, 0.6075, 0.4167], ["O", 0.6883, 0.1066, 0.7352], ["O", 0.8026, 0.975, 0.6992], ["O", 0.8307, 0.9171, 0.2687], ["O", 0.669, 0.3863, 0.4566], ["O", 0.0703, 0.2898, 0.4074], ["O", 0.6419, 0.4716, 0.2655], ["O", 0.3664, 0.0772, 0.7376], ["O", 0.0173, 0.5182, 0.3765], ["O", 0.3618, 0.0019, 0.578], ["O", 0.0878, 0.9258, 0.2783], ["Ti", 0.0552, 0.3389, 0.4738], ["O", 0.6785, 0.0352, 0.3129], ["Ti", 0.7883, 0.4559, 0.6932], ["O", 0.8333, 0.8001, 0.6574], ["O", 0.6222, 0.5814, 0.4724], ["O", 0.8121, 0.5833, 0.3857], ["O", 0.5519, 0.3657, 0.3639], ["O", 0.2201, 0.3251, 0.6057], ["O", 0.0979, 0.5715, 0.7101], ["Ti", 0.5279, 0.4819, 0.6956], ["O", 0.1049, 0.6779, 0.283], ["O", 0.4132, 0.5028, 0.2719], ["O", 0.2264, 0.1406, 0.5463], ["O", 0.0674, 0.3181, 0.684], ["Ti", 0.4793, 0.2005, 0.6832], ["O", 0.3777, 0.7952, 0.583], ["Ti", 0.7847, 0.7943, 0.7377], ["Ti", 0.0945, 0.4858, 0.6513], ["O", 0.6811, 0.4888, 0.6226], ["O", 0.058, 0.6783, 0.4739], ["O", 0.9413, 0.3393, 0.2816], ["O", 0.0756, 0.066, 0.4535], ["O", 0.6915, 0.6049, 0.7335], ["Sc", 0.7112, 0.8782, 0.3387], ["O", 0.2218, 0.3328, 0.4875], ["O", 0.9126, 0.8341, 0.488], ["O", 0.1669, 0.5307, 0.4989], ["O", 0.9181, 0.4054, 0.4754], ["O", 0.5613, 0.1386, 0.6395], ["O", 0.2234, 0.5013, 0.311], ["O", 0.4064, 0.2961, 0.6549], ["Ti", 0.2126, 0.2408, 0.412], ["Ti", 0.3425, 0.9071, 0.7389], ["Ti", 0.9618, 0.9119, 0.4172], ["O", 0.9493, 0.0062, 0.5751], ["O", 0.3554, 0.9408, 0.2813], ["O", 0.488, 0.1151, 0.3577], ["O", 0.2906, 0.8356, 0.3726], ["Ti", 0.0729, 0.5096, 0.3086], ["Ti", 0.6676, 0.408, 0.5372], ["O", 0.5574, 0.7901, 0.4949], ["Ti", 0.4629, 0.9334, 0.3374], ["O", 0.5242, 0.593, 0.6449], ["O", 0.6073, 0.3509, 0.7188], ["O", 0.8661, 0.529, 0.7642], ["O", 0.2182, 0.956, 0.4854], ["Ti", 0.2095, 0.8264, 0.6034], ["O", 0.5738, 0.9544, 0.4079], ["O", 0.4794, 0.8987, 0.7829], ["Ti", 0.7644, 0.2187, 0.3057], ["O", 0.0814, 0.2117, 0.2621], ["Ti", 0.8182, 0.6593, 0.6067], ["O", 0.7606, 0.2973, 0.3726], ["Ti", 0.6066, 0.9089, 0.7138], ["O", 0.7589, 0.8294, 0.4182], ["Sc", 0.1433, 0.0022, 0.765], ["Sc", 0.0394, 0.7042, 0.7311], ["O", 0.475, 0.314, 0.5415], ["Ti", 0.0563, 0.9759, 0.5316], ["O", 0.0724, 0.8518, 0.579], ["Ti", 0.5175, 0.9726, 0.6042], ["Ti", 0.9241, 0.0554, 0.8249], ["O", 0.1551, 0.1335, 0.7081], ["O", 0.2795, 0.5679, 0.6456], ["O", 0.3634, 0.2115, 0.4418], ["Ti", 0.189, 0.8208, 0.4394], ["O", 0.8496, 0.5709, 0.5441], ["O", 0.2014, 0.842, 0.6769], ["O", 0.6057, 0.8621, 0.6289], ["O", 0.7094, 0.2899, 0.5549], ["O", 0.448, 0.8964, 0.6815], ["O", 0.915, 0.6239, 0.6611], ["O", 0.8267, 0.1227, 0.6245], ["O", 0.4843, 0.7787, 0.322], ["O", 0.8518, 0.3443, 0.6842], ["O", 0.3664, 0.4237, 0.7289], ["O", 0.1758, 0.1551, 0.3456], ["O", 0.8645, 0.0903, 0.8898], ["O", 0.9721, 0.3925, 0.5819], ["Sc", 0.5077, 0.2476, 0.2951], ["O", 0.3977, 0.5553, 0.5457], ["Ti", 0.1785, 0.8475, 0.3107], ["Ti", 0.3528, 0.6437, 0.4851], ["O", 0.5933, 0.6331, 0.3527], ["O", 0.8027, 0.887, 0.804], ["Ti", 0.6412, 0.5336, 0.3994], ["Ti", 0.5287, 0.9409, 0.4767], ["O", 0.9303, 0.1772, 0.7722], ["O", 0.6585, 0.24, 0.2596], ["O", 0.3517, 0.2494, 0.2625], ["Ti", 0.264, 0.3171, 0.2976], ["Ti", 0.3199, 0.3462, 0.5491], ["H", 0.4982, 0.5049, 0.2658], ["H", 0.0251, 0.2553, 0.2647], ["H", 0.7163, 0.5274, 0.2899], ["H", 0.6792, 0.4842, 0.2284], ["H", 0.6898, 0.1246, 0.774], ["H", 0.8006, 0.5505, 0.7798], ["H", 0.4594, 0.8236, 0.8067], ["H", 0.9234, 0.1641, 0.9135]]}, "structure_after_r2scan": {"lattice_angstrom": [[11.424, 0.0, 0.0], [-5.712, 9.894, 0.0], [0.0, 0.0, 24.238]], "sites_fractional": [["W", 0.1726, 0.7412, 0.072], ["Se", 0.8388, 0.407, 0.0027], ["Se", 0.839, 0.4082, 0.1412], ["W", 0.3384, 0.0738, 0.0719], ["Se", 0.0066, 0.7414, 0.0026], ["Se", 0.0055, 0.7409, 0.1409], ["W", 0.1729, 0.2404, 0.0719], ["Se", 0.8391, 0.9077, 0.0024], ["Se", 0.8392, 0.9077, 0.1407], ["W", 0.339, 0.5739, 0.0721], ["Se", 0.006, 0.2424, 0.0043], ["Se", 0.0051, 0.2414, 0.1402], ["W", 0.5056, 0.9075, 0.072], ["Se", 0.1728, 0.5748, 0.0032], ["Se", 0.1727, 0.5748, 0.1414], ["W", 0.5045, 0.4064, 0.0714], ["Se", 0.1721, 0.0739, 0.0028], ["Se", 0.1715, 0.0734, 0.141], ["W", 0.6727, 0.7426, 0.0714], ["Se", 0.3384, 0.4073, 0.0028], ["Se", 0.3385, 0.4066, 0.1406], ["W", 0.838, 0.0731, 0.0717], ["Se", 0.5051, 0.7409, 0.0029], ["Se", 0.5059, 0.741, 0.1411], ["W", 0.6727, 0.2409, 0.0721], ["Se", 0.3391, 0.9076, 0.003], ["Se", 0.339, 0.9077, 0.1408], ["W", 0.8405, 0.5742, 0.0712], ["Se", 0.5056, 0.24, 0.0029], ["Se", 0.5054, 0.2406, 0.1407], ["W", 0.0052, 0.9072, 0.0717], ["Se", 0.6724, 0.5744, 0.0028], ["Se", 0.6732, 0.575, 0.1386], ["W", 0.0055, 0.4093, 0.0721], ["Se", 0.6721, 0.0742, 0.0029], ["Se", 0.6724, 0.0739, 0.1412], ["O", 0.073, 0.8274, 0.3871], ["O", 0.0931, 0.0491, 0.8256], ["Ti", 0.8477, 0.4269, 0.415], ["Ti", 0.8377, 0.2028, 0.5646], ["Ti", 0.8045, 0.902, 0.6214], ["Ti", 0.2359, 0.2813, 0.6826], ["O", 0.924, 0.1706, 0.5095], ["O", 0.5979, 0.7446, 0.7384], ["O", 0.3562, 0.7912, 0.4678], ["Ti", 0.5268, 0.2162, 0.415], ["Ti", 0.0184, 0.5353, 0.5303], ["Ti", 0.9819, 0.999, 0.2961], ["O", 0.1183, 0.6213, 0.5937], ["Ti", 0.8871, 0.1703, 0.7034], ["O", 0.6378, 0.0149, 0.5434], ["O", 0.5022, 0.0796, 0.4687], ["Ti", 0.4032, 0.5829, 0.3411], ["O", 0.2012, 0.8196, 0.7815], ["Ti", 0.7034, 0.7308, 0.4932], ["Ti", 0.3708, 0.0937, 0.5176], ["O", 0.9055, 0.9734, 0.3669], ["O", 0.7405, 0.7355, 0.569], ["O", 0.324, 0.3671, 0.3667], ["Ti", 0.4399, 0.6464, 0.6085], ["O", 0.9739, 0.8154, 0.7481], ["O", 0.3831, 0.5848, 0.4186], ["O", 0.6941, 0.0893, 0.7338], ["O", 0.81, 0.957, 0.7], ["O", 0.8112, 0.9002, 0.2757], ["O", 0.6739, 0.3583, 0.4607], ["O", 0.0694, 0.2698, 0.4082], ["O", 0.6424, 0.4838, 0.2629], ["O", 0.3718, 0.0601, 0.7372], ["O", 0.0109, 0.4974, 0.3794], ["O", 0.3668, 0.9813, 0.575], ["O", 0.0661, 0.9018, 0.2801], ["Ti", 0.0591, 0.3215, 0.4747], ["O", 0.651, 0.0167, 0.3098], ["Ti", 0.7937, 0.4352, 0.6947], ["O", 0.8359, 0.7794, 0.6591], ["O", 0.6215, 0.5534, 0.4767], ["O", 0.8154, 0.5674, 0.3917], ["O", 0.5612, 0.371, 0.3679], ["O", 0.2253, 0.3061, 0.605], ["O", 0.1049, 0.5545, 0.7097], ["Ti", 0.5354, 0.4662, 0.6962], ["O", 0.0837, 0.6571, 0.2867], ["O", 0.3896, 0.483, 0.2701], ["O", 0.2332, 0.122, 0.5445], ["O", 0.0731, 0.2997, 0.6836], ["Ti", 0.4842, 0.1843, 0.6832], ["O", 0.3826, 0.775, 0.581], ["Ti", 0.7909, 0.777, 0.7395], ["Ti", 0.1019, 0.4687, 0.6508], ["O", 0.6835, 0.4685, 0.6254], ["O", 0.0689, 0.665, 0.4766], ["O", 0.933, 0.3169, 0.284], ["O", 0.077, 0.0426, 0.4535], ["O", 0.6967, 0.5871, 0.7356], ["Sc", 0.6913, 0.8583, 0.3459], ["O", 0.2242, 0.3124, 0.4872], ["O", 0.9102, 0.8187, 0.4902], ["O", 0.1732, 0.5148, 0.4983], ["O", 0.9215, 0.388, 0.477], ["O", 0.5603, 0.1165, 0.6389], ["O", 0.2143, 0.4938, 0.3171], ["O", 0.4137, 0.2814, 0.6543], ["Ti", 0.2106, 0.2182, 0.4122], ["Ti", 0.3473, 0.8894, 0.7376], ["Ti", 0.9583, 0.8854, 0.418], ["O", 0.956, 0.9891, 0.5774], ["O", 0.3347, 0.9101, 0.2734], ["O", 0.4845, 0.1123, 0.3496], ["O", 0.2925, 0.8398, 0.3696], ["Ti", 0.059, 0.49, 0.3105], ["Ti", 0.6725, 0.3881, 0.5379], ["O", 0.5635, 0.7708, 0.4975], ["Ti", 0.451, 0.9285, 0.3251], ["O", 0.5311, 0.5767, 0.6452], ["O", 0.6122, 0.3317, 0.7199], ["O", 0.8725, 0.5096, 0.7657], ["O", 0.2236, 0.9388, 0.4836], ["Ti", 0.2138, 0.8088, 0.603], ["O", 0.6291, 0.9448, 0.4131], ["O", 0.4864, 0.8837, 0.7816], ["Ti", 0.7528, 0.2031, 0.3048], ["O", 0.065, 0.1848, 0.2637], ["Ti", 0.8205, 0.6379, 0.6092], ["O", 0.7463, 0.2761, 0.3733], ["Ti", 0.6102, 0.8901, 0.7141], ["O", 0.7486, 0.7652, 0.4159], ["Sc", 0.1514, 0.9851, 0.764], ["Sc", 0.0445, 0.6845, 0.7324], ["O", 0.4789, 0.2904, 0.5415], ["Ti", 0.061, 0.9604, 0.5316], ["O", 0.0795, 0.8362, 0.5778], ["Ti", 0.521, 0.9531, 0.6033], ["Ti", 0.9321, 0.0388, 0.8255], ["O", 0.1627, 0.1161, 0.7065], ["O", 0.2862, 0.5477, 0.6446], ["O", 0.3672, 0.1959, 0.4402], ["Ti", 0.1983, 0.8054, 0.439], ["O", 0.8537, 0.5516, 0.5461], ["O", 0.2051, 0.8272, 0.6766], ["O", 0.6131, 0.8464, 0.6283], ["O", 0.7169, 0.2734, 0.5588], ["O", 0.4504, 0.8722, 0.6803], ["O", 0.9188, 0.604, 0.6625], ["O", 0.8298, 0.1035, 0.625], ["O", 0.4689, 0.7648, 0.3272], ["O", 0.8591, 0.3268, 0.6841], ["O", 0.3727, 0.4071, 0.7288], ["O", 0.1619, 0.1289, 0.3462], ["O", 0.8801, 0.0849, 0.8889], ["O", 0.982, 0.3747, 0.5817], ["Sc", 0.5234, 0.2719, 0.2945], ["O", 0.4016, 0.5356, 0.5456], ["Ti", 0.1602, 0.8272, 0.3111], ["Ti", 0.3588, 0.6269, 0.4852], ["O", 0.5875, 0.6221, 0.3439], ["O", 0.8079, 0.8689, 0.8054], ["Ti", 0.6523, 0.5483, 0.4001], ["Ti", 0.5466, 0.9297, 0.4741], ["O", 0.9365, 0.1572, 0.7717], ["O", 0.6628, 0.2451, 0.2589], ["O", 0.3486, 0.2349, 0.2646], ["Ti", 0.2507, 0.2918, 0.2976], ["Ti", 0.3246, 0.3255, 0.5485], ["H", 0.474, 0.4906, 0.2584], ["H", 0.0106, 0.2308, 0.2641], ["H", 0.682, 0.5663, 0.285], ["H", 0.6793, 0.5085, 0.2256], ["H", 0.6932, 0.109, 0.7724], ["H", 0.8084, 0.5324, 0.7817], ["H", 0.4715, 0.8163, 0.8089], ["H", 0.933, 0.1635, 0.9117]]}, "definitions": "The barrier for holes is the channel's valence edge less the insulator's, and that for electrons is the insulator's conduction edge less the channel's. By our own rule, the glass's valence edge passes over one filled level for every 20 anions, which in oxides usually puts it 0.2 to 0.7 eV under the highest, and with nitrogen can put it further. Its conduction edge passes over up to as many empty levels that are spread over fewer than ten atoms.", "run_times": ["r²SCAN and HSE06 on the channel in our DFT code, 2 runs (3 to 12 atoms): 24 to 45 s each on 16 vCPUs (AMD EPYC, Intel Xeon).", "melt, quench and vibrations of the glass with PET-MAD, 6 runs (106 atoms): 1,578 to 1,669 s each on 4 vCPUs (AMD EPYC).", "r²SCAN relaxation of the glass in our DFT code, 6 runs (106 atoms): 140 to 824 s each on 16 vCPUs (AMD EPYC, Intel Xeon).", "levels of the glass in our DFT code, once with HSE06 and twice with dielectric-dependent PBE0, 6 runs (106 atoms): 296 to 1,146 s each on 16 vCPUs (AMD EPYC, Intel Xeon).", "melt and quench of the film with PET-MAD, 16 runs (136 atoms): 1,655 to 2,268 s each on 4 vCPUs (AMD EPYC).", "relaxation of the sheet on the film with PET-MAD and D3, 16 runs (172 atoms): 374 to 688 s each on 4 vCPUs (AMD EPYC, Intel Xeon).", "r²SCAN+rVV10 relaxation of the stack in our DFT code, 16 runs (172 atoms): 77 to 213 s each on 16 vCPUs (AMD EPYC, Intel Xeon)."]}